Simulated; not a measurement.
{"formula": "Ti5Co6Ga", "space_group": "Immm", "property": "plasma frequency and Fermi velocity", "method": {"name": "r²SCAN", "program": "The DFT code and BoltzTraP2 26.3.1", "known_error": "In our tests on 28 metals, its plasma frequencies missed the measured ones by 13% in the median and were mostly too high, most of all in the magnets Fe and FeSn, at 1.7 and 2.6 times the measured."}, "notes": ["BoltzTraP2 interpolated the bands from 4232 irreducible k-points. The sums over the Fermi surface are at 300 K, without spin–orbit coupling. The plasma frequency is Drude's, unscreened. All electrons are taken to have one mean free path λ, which isn't calculated. Correlations that make electrons heavier are left out.", "These are the figures of the magnetic order that is given, and can change much with that order.", "The remaining notes are on the crystal's structure and ground state.", "r²SCAN puts the magnetic metals Cr, Fe and Co too low in energy beside many of their compounds, so one that has been made can seem unstable, most of all where that element is among its competing phases.", "r²SCAN can give a metal moments that are too large, or that the real one lacks, and can choose the wrong order."], "structure": {"cell": {"a": 4.185, "b": 5.941, "c": 12.567}, "sites": [["Ti", "2a", 0, 0, 0], ["Ti", "4i", 0, 0, 0.3393], ["Ti", "4j", 0.5, 0, 0.1684], ["Co", "4h", 0, 0.2597, 0.5], ["Co", "8l", 0, 0.2458, 0.1695], ["Ga", "2d", 0.5, 0, 0.5]], "relaxed_in": "r²SCAN", "starting_structure": "a calculated one from the Alexandria database"}, "values": {"plasma_frequency_eV": 2.55, "rms_fermi_velocity_1e5_m_per_s": 2.76, "resistivity_times_mean_free_path_1e-16_ohm_m2": 22.7, "lowest_plasma_frequency_eV": 2.21, "highest_plasma_frequency_eV": 2.95, "resistivity_times_mean_free_path_along_best_axis_1e-16_ohm_m2": 18.4, "resistivity_times_mean_free_path_along_worst_axis_1e-16_ohm_m2": 28.5, "spin_polarisation_of_current_percent": 85}, "ground_state": {"method": "r²SCAN", "program": "dft", "energy_above_hull_meV_per_atom": 13, "magnetic_order": "ferromagnetic"}, "notes_on_the_results": {"notes": ["The plasma frequency is 2.95 eV along b, 2.43 along a and 2.21 along c, with a root mean square of 2.55.", "The resistivity times λ is 18.4 × 10⁻¹⁶ Ω m² along b, 23.3 along a and 28.5 along c, with a harmonic mean of 22.7.", "The mean plasma frequency is 2.45 eV for the majority spin and 0.70 eV for the minority spin, which add in squares. In these sums the two spins have 0.39 and 0.04 states per eV and atom, with root-mean-square velocities of 2.78 and 2.56 × 10⁵ m/s. With one relaxation time, the current's spin polarisation is 85%, in favour of the majority spin."]}, "run_times": {"this_property": ["r²SCAN single point with band energies, 22 runs (12 atoms, 560 k-points, spin-polarised): from 23 s (bands at 93 k-points) to 64 s (bands at 320 k-points) on 16 vCPUs, summing to 16 min.", "BoltzTraP2, band interpolation and Boltzmann transport, 4 runs (12 atoms, 13 bands): from 4 s (93 irreducible k-points) to 13 s (1,513 irreducible k-points) on 4 vCPUs (Intel Xeon), summing to 26 s.", "BoltzTraP2, band interpolation and Boltzmann transport (12 atoms, 13 bands, 4,232 irreducible k-points): 1.7 min on 32 vCPUs (AMD EPYC).", "Together these used 5.1 vCPU-hours."]}}